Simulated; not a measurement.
{"material": "amorphous Sn₆₀Al₄₀ oxide", "nominal_atomic_percent": {"Al": 14.29, "O": 64.29, "Sn": 21.43}, "how_its_cells_were_made": "The learned potential PET-MAD-S 1.6 cooled 6 melts of about 98 atoms (starting temperature 3200 to 3700 K) at 70 to 81 K/ps, with its pressure corrected to DFT's, to 45% of their starting temperature, and then to 300 K in a few ps. VASP, in r²SCAN+rVV10 without spin, then relaxed each glass's atoms and volume at 0 K. Springs kept the hot anions from pairing. So fast a quench leaves more disorder than a real glass has, and the composition may really crystallise or unmix.", "cell": "Number 2 of 6. One cell's values scatter about the glass's.", "atoms_in_the_cell": {"Al": 14, "O": 63, "Sn": 21}, "structure": {"method": "A learned potential's quench, last relaxed in r²SCAN+rVV10 by our DFT code.", "cubic_cell_side_angstrom": 10.495, "positions_angstrom": {"Al": [[1.17, 4.9, 0.12], [5.18, 2.4, 2.88], [8.82, 8.92, 0.33], [1.61, 6.12, 5.68], [3.62, 4.47, 5.0], [0.4, 9.03, 6.52], [2.01, 0.51, 3.73], [7.99, 1.13, 0.26], [0.18, 2.24, 8.86], [8.14, 0.81, 2.99], [5.24, 2.78, 9.95], [9.35, 6.29, 0.68], [6.27, 5.34, 3.75], [1.03, 8.24, 9.26]], "O": [[6.92, 9.02, 7.06], [2.84, 7.54, 2.06], [8.32, 4.85, 8.92], [5.53, 4.46, 10.39], [6.51, 3.71, 2.96], [0.96, 3.8, 9.24], [3.26, 6.24, 4.81], [3.02, 5.12, 10.08], [1.65, 2.0, 4.69], [5.21, 8.77, 2.28], [10.32, 8.06, 7.94], [2.61, 10.16, 0.56], [4.28, 0.26, 7.43], [3.71, 3.58, 3.42], [4.4, 7.84, 7.27], [4.54, 2.66, 1.18], [6.02, 7.07, 4.53], [1.98, 4.51, 1.72], [0.05, 5.45, 6.7], [8.36, 7.31, 9.89], [4.68, 9.89, 9.77], [7.31, 9.9, 4.09], [1.61, 1.82, 7.61], [1.84, 9.56, 8.11], [0.97, 9.63, 2.93], [5.82, 5.96, 8.08], [5.14, 7.17, 10.29], [1.71, 7.85, 6.14], [6.02, 3.2, 8.11], [7.2, 1.11, 7.12], [2.67, 5.52, 7.42], [4.24, 9.07, 4.8], [7.74, 5.56, 1.11], [9.61, 8.74, 5.2], [9.87, 10.49, 7.0], [9.89, 2.75, 7.26], [1.6, 10.23, 5.49], [0.29, 6.41, 9.91], [6.44, 1.53, 9.93], [1.02, 1.18, 9.94], [9.14, 1.07, 4.58], [1.78, 4.41, 5.11], [8.15, 6.49, 6.53], [2.65, 7.76, 9.71], [3.65, 2.39, 9.21], [7.79, 3.68, 6.07], [3.79, 3.26, 6.38], [6.4, 1.01, 2.36], [5.59, 1.7, 4.63], [10.09, 4.76, 1.17], [5.43, 4.71, 5.22], [0.05, 9.14, 10.42], [5.05, 5.85, 2.5], [8.97, 10.38, 1.52], [0.29, 6.37, 4.28], [9.0, 2.05, 9.54], [8.06, 5.58, 3.72], [7.74, 9.97, 9.89], [9.34, 7.72, 1.77], [3.67, 0.71, 3.18], [8.52, 2.17, 1.73], [1.18, 1.61, 2.37], [9.9, 3.72, 3.82]], "Sn": [[3.2, 9.27, 6.51], [3.99, 4.58, 1.38], [5.79, 2.93, 6.13], [0.71, 0.15, 1.12], [5.37, 10.29, 3.62], [2.58, 3.58, 7.94], [2.89, 0.5, 9.15], [8.46, 4.05, 2.3], [8.19, 10.2, 5.87], [8.02, 2.98, 8.01], [0.29, 1.48, 5.97], [1.4, 3.46, 3.33], [6.73, 5.93, 9.93], [10.33, 8.08, 3.47], [9.44, 6.33, 8.14], [4.18, 7.41, 3.52], [9.18, 5.06, 5.26], [6.21, 7.16, 6.49], [6.19, 10.39, 8.54], [3.91, 8.6, 0.7], [3.87, 6.5, 8.75]]}}, "density": {"method": "The volume that VASP's r²SCAN+rVV10 gave after the learned potential's quench.", "known_error": "It was 4% from the measured density (root mean square) in 45 oxide glasses and dense films.", "g_per_cm3": 5.57}, "thermal_conductivity": {"method": "Calculated by the harmonic theory of Allen and Feldman, in r²SCAN+rVV10 without spin, by our plane-wave PAW DFT code. That relaxed the cell's atoms again at its volume, to 0.003 eV/Å, and found its force constants by perturbation theory, at 500 eV and Γ. They were interpolated to 4×4×4 wavevectors, with the long-ranged forces of the Born charges. A mode's diffusivity sums its couplings to the others by the heat flux, and we gave that sum's delta function a Gaussian's standard deviation of 1.3 meV, which is four spacings of the lower half of the modes. The modes have Bose–Einstein statistics, and the structure is frozen at every temperature. Anharmonicity, the long free paths of sound waves, any electrons' heat and a film's interfaces are left out.", "known_error": "It usually reads low, and it failed its check on films. For about 55 bulk oxide glasses at room temperature, it gave a median 0.8 of the measured value, and 0.65 to 1.1 for eight in ten. About a quarter of those were measured as diffusivities, which we multiplied by our own heat capacities. For 19 oxide and nitride films the median was 0.8 too, but that range was 0.5 to 1.6, and it predicted the changes between one laboratory's films no better than assuming none. In–Zn and In–Ga–Zn oxides read 0.45 to 0.75, and no oxide of Hf or Zr could be checked. Other temperatures are nearly unchecked, and the cold values can be much lower still, as Si₃N₄'s was at 100 K.", "at_300_k_w_per_m_k": 0.892, "along_x_y_and_z_at_300_k_w_per_m_k": [0.9, 0.906, 0.87], "by_temperature_w_per_m_k": {"100 K": 0.41, "150 K": 0.585, "200 K": 0.72, "250 K": 0.819, "300 K": 0.892, "400 K": 0.983, "500 K": 1.04, "600 K": 1.07}}, "dielectric_response": {"method": "Perturbation theory in r²SCAN+rVV10 by our DFT code, on a shifted 2×2×2 mesh, with the ions' part from the harmonic modes at Γ. One soft mode can dominate that part in a cell.", "known_error": "These weren't themselves checked against measurements. In 356 oxide cells both constants were a median 2% above those of a method in VASP, whose static constant erred by about 25% against measured oxides. That one was 1.6 to 1.8 times too high for five of nine films with much La or Zr, and only 0.4 to 0.6 of the four highest measured constants, those of Nb₂O₅, SrTa₂O₆, LaLuO₃ and a bismuth borate.", "electronic_dielectric_constant": 3.76, "static_dielectric_constant": 11.7, "mean_born_charges_e": {"Al": 2.98, "O": -2.01, "Sn": 4.04}}, "run_times": ["r²SCAN+rVV10 relaxation, perturbation theory with a field and Allen–Feldman sums in our DFT code (98 atoms): 511 s on 16 vCPUs (AMD EPYC)."]}